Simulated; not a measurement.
{"formula": "FePt4Ag", "space_group": "P4/mmm", "property": "orbital make-up of the electronic states", "method": {"name": "r²SCAN, with Löwdin's projections of the states", "program": "our DFT code", "known_error": "In our tests on 61 crystals, our DFT code and VASP agreed within 0.05 eV on a centre and 1 point on a share nine times in ten, but another choice of orbitals often changes a share by 10 to 60% of itself, and typically moves a centre by 0.1 eV, or by 0.3 for an early metal's d and 0.7 for a metal's p."}, "notes": ["Our DFT code projects the states on free atoms' orbitals, made orthogonal by Löwdin's method, and our own script averages over energy, so counts and shares are approximate.", "A shell's centre is the mean energy of the middle 80% of its filled states, over all its element's atoms, and its marks are the means around their 10% and 90% points. Its count includes its share of the bonds, so a formally empty shell has one too.", "Energies are from the Fermi level, and states are counted down to −12 eV. A shell may have gaps between its marks, so its centre is a mean and needn't be a level. Weight in a distant band can pull a mark far out, and the centre too.", "Densities of states are of both spins, and are converged to about 5%, except beside narrow peaks and in dips. Those at the Fermi level are averaged over about 0.1 eV, so beside a steep edge they take in its tail.", "The rest of the states lies in shells that aren't named, such as most elements' outer s, or in no orbital, as between the atoms. Most metals' empty p shells aren't projected on, so their neighbours' counts and shares take in part of that weight.", "These states are calculated without spin–orbit coupling, which would split Pt 5d.", "The remaining notes are on the crystal's structure and ground state.", "r²SCAN puts the magnetic metals Cr, Fe and Co too low in energy beside many of their compounds, so one that has been made can seem unstable, most of all where that element is among its competing phases.", "r²SCAN can give a metal moments that are too large, or that the real one lacks, and can choose the wrong order."], "caution": "The crystal's structure or ground state is in some doubt; see the notes after the results.", "values": {"filled_shells": {"Fe 3d": {"electrons_per_atom": 6.5, "centre_eV": -3.56, "lower_mark_eV": -5.8, "upper_mark_eV": -0.9}, "Pt 5d": {"electrons_per_atom": 9.0, "centre_eV": -3.15, "lower_mark_eV": -5.8, "upper_mark_eV": -0.7}, "Ag 4d": {"electrons_per_atom": 9.8, "centre_eV": -4.37, "lower_mark_eV": -5.9, "upper_mark_eV": -2.3}}, "states_at_the_fermi_level_per_eV_per_atom": 0.59, "mean_states_per_eV_per_atom_in_ranges_from_the_fermi_level": {"−1.5 to 0 eV": 1.21, "−0.3 to 0 eV": 0.89, "0 to 0.3 eV": 0.55, "0 to 1.5 eV": 0.57}, "shares_at_the_fermi_level_percent": {"Pt 5d": 58, "Fe 3d": 21, "Ag 4d": 3, "the rest": 18}, "states_at_the_fermi_level_per_eV_per_atom_of_its_element": {"Fe 3d": 0.75, "Pt 5d": 0.51, "Ag 4d": 0.099}}, "structure": {"cell": {"a": 2.75, "c": 11.993}, "sites": [["Fe", "1a", 0, 0, 0], ["Pt", "2g", 0, 0, 0.3225], ["Pt", "2h", 0.5, 0.5, 0.1508], ["Ag", "1d", 0.5, 0.5, 0.5]], "relaxed_in": "r²SCAN", "starting_structure": "a calculated one from the Alexandria database"}, "ground_state": {"method": "r²SCAN", "program": "our DFT code", "energy_above_hull_meV_per_atom": 76, "magnetic_order": "ferromagnetic", "kind_of_order_is_decided_in_this_method": false}, "notes_on_the_results": {"notes": ["Within 1.5 eV of the Fermi level the density of states, per eV and atom and averaged over about 0.1 eV, is highest (1.47) at −0.60 eV. Within 1.5 eV of the Fermi level it is lowest (0.48) at +0.55 eV.", "The remaining notes are on the crystal's structure and ground state.", "The magnetic order is undecided, since the lowest states are too close to rank with confidence."]}, "run_times": {"this_property": ["Our DFT code, r²SCAN single point with density of states (6 atoms, 507 k-points, 3,456-point k-mesh for the density of states, spin-polarised): 28 s on 16 vCPUs (AMD EPYC)."]}}